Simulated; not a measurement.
{"formula": "Ca2ZnAsN", "space_group": "P2_1/m", "property": "phonon spectrum", "method": {"name": "harmonic phonons by finite displacements in r²SCAN", "program": "The DFT code for the forces and phonopy 4.13 for the interpolation, with our own scripts for the force constants and sums", "known_error": "In our tests of r²SCAN on insulators without moments, the highest optical frequency at Γ, without any longitudinal shift, was typically 1.3% from the measured one (91 crystals) and the entropy at 298 K 1.2% (62), with nine in ten within about 6 and 4%, but one soft polar mode was 30% too low."}, "notes": ["The force constants are from frozen waves at 8 distinct wavevectors, on a superlattice that is at least 7 Å across.", "The LO–TO splitting is from Born charges and ε∞ found by perturbation theory with r²SCAN.", "The optical frequencies at Γ are without the shift of the longitudinal modes.", "On a superlattice under 10 Å across the displacements may be off by 5% or more, since it has few of the long waves on which they rest.", "The sums over the modes are given whether or not the crystal survives to each temperature, and leave out anharmonicity and thermal expansion.", "An instability between the calculated wavevectors could be missed, as could a weak one to a uniform strain.", "The Debye temperature is that of a Debye spectrum with the same mean frequency, and can lie far from the usual one, which rests on the sound waves.", "The dispersion's lines are in the reciprocal axes of the conventional cell, and run from Γ up to the wave that doubles the primitive cell. A point with * is interpolated, which is least sure for the lowest branches, and can make a real mode imaginary. At ζ = 0 the longitudinal modes have their shift for that direction. On a superlattice under 10 Å across, a low mode with * can be off by half or more, as one was in our test of HfVGe.", "Wavevectors q are in the reciprocal axes of the conventional cell."], "structure": {"cell": {"a": 6.676, "b": 3.842, "c": 7.996, "beta": 107.52}, "sites": [["Ca", "2e", 0.1767, 0.25, 0.3725], ["Ca", "2e", 0.191, 0.25, 0.9661], ["Zn", "2e", 0.5339, 0.25, 0.7497], ["As", "2e", 0.6931, 0.25, 0.3034], ["N", "2e", 0.8327, 0.25, 0.8286]], "relaxed_in": "r²SCAN", "starting_structure": "a calculated one from the Alexandria database"}, "values": {"has_imaginary_modes": false, "highest_frequency_cm-1": 678, "optical_frequencies_at_gamma_cm-1": [72, 89, 98, 118, 124, 140, 142, 150, 152, 165, 175, 177, 178, 181, 204, 227, 233, 240, 253, 279, 285, 286, 289, 338, 338, 606, 631], "highest_longitudinal_frequency_at_gamma_cm-1": 678, "frequencies_at_zone_boundary_cm-1": {"q = (0, 0, 1/2)": [50, 56, 64, 68, 93, 93, 117, 124, 135, 143, 143, 152, 158, 172, 180, 196, 196, 212, 227, 230, 230, 241, 281, 286, 287, 288, 370, 390, 617, 630], "q = (1/2, 0, 1/2)": [64, 66, 72, 85, 99, 108, 119, 125, 128, 131, 141, 157, 158, 162, 182, 188, 200, 223, 229, 230, 231, 246, 281, 284, 289, 292, 345, 352, 646, 652], "q = (1/2, 0, 0)": [66, 73, 78, 80, 81, 108, 117, 118, 128, 143, 150, 151, 157, 158, 180, 186, 197, 225, 229, 232, 236, 247, 282, 283, 287, 288, 327, 359, 649, 658], "q = (1/2, 1/2, 1/2)": [75, 75, 95, 95, 109, 109, 132, 132, 152, 152, 164, 164, 182, 182, 195, 195, 220, 220, 239, 239, 242, 242, 284, 284, 299, 299, 369, 369, 610, 610], "q = (1/2, 1/2, 0)": [76, 76, 91, 91, 107, 107, 130, 130, 158, 158, 167, 167, 184, 184, 195, 195, 206, 206, 234, 234, 251, 251, 290, 290, 296, 296, 369, 369, 611, 611], "q = (0, 1/2, 0)": [90, 90, 103, 103, 107, 107, 140, 140, 152, 152, 164, 164, 182, 182, 193, 193, 219, 219, 223, 223, 240, 240, 287, 287, 291, 291, 380, 380, 617, 617], "q = (0, 1/2, 1/2)": [94, 94, 102, 102, 106, 106, 140, 140, 152, 152, 156, 156, 185, 185, 198, 198, 210, 210, 233, 233, 236, 236, 284, 284, 295, 295, 382, 382, 616, 616]}, "dispersion_cm-1": {"(ζ, 0, 0)": {"ζ = 0": [0, 0, 0, 72, 89, 98, 118, 124, 140, 142, 150, 152, 175, 175, 177, 181, 204, 207, 227, 233, 240, 256, 279, 285, 286, 289, 338, 339, 631, 679], "ζ = 1/4*": [38, 45, 71, 83, 88, 92, 105, 124, 129, 144, 149, 152, 167, 179, 182, 183, 193, 214, 228, 233, 245, 248, 281, 284, 287, 288, 333, 349, 637, 672], "ζ = 1/2": [66, 73, 78, 80, 81, 108, 117, 118, 128, 143, 150, 151, 157, 158, 180, 186, 197, 225, 229, 232, 236, 247, 282, 283, 287, 288, 327, 359, 649, 658]}, "(0, ζ, 0)": {"ζ = 0": [0, 0, 0, 72, 89, 98, 118, 124, 140, 146, 152, 152, 165, 175, 177, 178, 181, 204, 233, 240, 241, 253, 285, 286, 289, 338, 339, 373, 606, 631], "ζ = 1/4*": [62, 84, 86, 96, 98, 103, 110, 129, 155, 156, 163, 163, 166, 175, 180, 183, 199, 213, 220, 237, 251, 253, 278, 279, 303, 313, 344, 384, 609, 625], "ζ = 1/2": [90, 90, 103, 103, 107, 107, 140, 140, 152, 152, 164, 164, 182, 182, 193, 193, 219, 219, 223, 223, 240, 240, 287, 287, 291, 291, 380, 380, 617, 617]}, "(0, 0, ζ)": {"ζ = 0": [0, 0, 0, 72, 89, 98, 123, 124, 140, 142, 150, 165, 173, 175, 177, 181, 181, 204, 227, 233, 240, 255, 279, 285, 289, 290, 339, 408, 618, 631], "ζ = 1/4*": [31, 32, 54, 71, 82, 102, 118, 125, 136, 144, 150, 156, 162, 172, 178, 188, 194, 204, 228, 232, 239, 245, 280, 286, 288, 288, 352, 401, 617, 631], "ζ = 1/2": [50, 56, 64, 68, 93, 93, 117, 124, 135, 143, 143, 152, 158, 172, 180, 196, 196, 212, 227, 230, 230, 241, 281, 286, 287, 288, 370, 390, 617, 630]}}, "density_of_states": {"bin_width_cm-1": 40, "percent_of_modes": [0, 5, 17, 14, 18, 13, 8, 10, 4, 4, 0, 0, 0, 0, 0, 6, 1]}, "mean_frequency_cm-1": 220, "mean_frequency_by_element_cm-1": {"Ca": 190, "Zn": 171, "As": 146, "N": 404}, "debye_temperature_of_the_mean_frequency_K": 423, "widest_gap_cm-1": 195, "branch_groups": [{"branches": 22, "range_cm-1": [0, 258], "kinetic_energy_percent": {"Ca": 48, "As": 26, "Zn": 24}}, {"branches": 6, "range_cm-1": [265, 411], "kinetic_energy_percent": {"N": 61, "Ca": 25}}, {"branches": 2, "range_cm-1": [606, 678], "kinetic_energy_percent": {"N": 91}}], "zero_point_energy_meV_per_atom": 41.0, "vibrational_free_energy_meV_per_atom": {"50 K": 41, "100 K": 38, "200 K": 23, "298 K": -3, "600 K": -121, "1000 K": -336}, "vibrational_entropy_J_per_K_mol_atoms": {"50 K": 2.3, "100 K": 8.6, "200 K": 20.3, "298 K": 28.8, "600 K": 45.2, "1000 K": 57.7}, "isochoric_heat_capacity_J_per_K_mol_atoms": {"50 K": 5.4, "100 K": 13.2, "200 K": 20.0, "298 K": 22.3, "600 K": 24.2, "1000 K": 24.7}, "isochoric_specific_heat_at_298_K_J_per_g_K": 0.475, "mean_on_site_force_constant_N_per_m": {"Ca": 94, "Zn": 153, "As": 113, "N": 155}, "rms_displacement_along_one_axis_at_298_K_Å": {"Ca": 0.091, "Zn": 0.093, "As": 0.092, "N": 0.089}, "rms_displacement_along_one_axis_at_0_K_Å": {"Ca": 0.05, "Zn": 0.045, "As": 0.043, "N": 0.06}, "rms_displacement_by_axis_at_298_K_Å": {"Ca": {"a": 0.094, "b": 0.09, "c": 0.089}, "Zn": {"a": 0.081, "b": 0.09, "c": 0.109}, "As": {"a": 0.09, "b": 0.077, "c": 0.107}, "N": {"a": 0.08, "b": 0.091, "c": 0.099}}}, "ground_state": {"method": "r²SCAN", "program": "dft", "energy_above_hull_meV_per_atom": 0, "magnetic_order": "none"}, "notes_on_the_results": {"notes": ["The zone's boundary is listed only where a wave doubles the cell. The softest mode there has 37% of its kinetic energy on Zn, 30% on As and 27% on Ca, and moves the atoms mostly along a. Zn moves furthest.", "The remaining notes are on the crystal's structure and ground state.", "At its size, the gap in r²SCAN is typically 20 to 40% too narrow, by our tests, and can be under half the real one."]}, "run_times": {"this_property": ["r²SCAN single point, 21 runs (10 atoms, 128 k-points): 23 to 35 s each on 4 vCPUs (AMD EPYC), summing to 11 min.", "r²SCAN single point, 62 runs (20 atoms): from 11 s to 22 s (both of those: 64 k-points) on 16 vCPUs (AMD EPYC), summing to 17 min.", "r²SCAN DFPT permittivity and Born charges with their ground state (10 atoms, 120 k-points, 504-point k-mesh for the density and further k-points of its own for the field's response): 2.5 min on 16 vCPUs (AMD EPYC).", "phonopy, phonon spectrum and thermal properties from given force constants (10 atoms): 4 s on 4 vCPUs (AMD EPYC).", "phonopy, phonon density of states from given force constants (10 atoms): 3 s on 4 vCPUs (AMD EPYC).", "phonopy, phonon dispersion from given force constants (10 atoms): 2 s on 4 vCPUs (AMD EPYC).", "Together these used 6.0 vCPU-hours."]}}